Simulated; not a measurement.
{"film": "amorphous InGaZnO₄", "defect": "an oxygen vacancy", "method": "Plane-wave PAW DFT in VASP 6.6.1, with the potentials In_d, Ga_d_GW, Zn, O and H, at 450 eV, in a periodic amorphous cell of about 72 metal atoms, made self-consistent at the one k-point (¼, ¼, ¼). Each run begins with a rough one in PBEsol, which in a charged cell gives a BRMIX warning, as it starts from neutral atoms. Every run is a single point at a structure that r²SCAN relaxed in our DFT code, in a cell that a learned potential had quenched. A defect's structure is a minimum from a search about one site. It needn't be the lowest there, nor its charge the stable one. The cell has one defect for about 100 O, and a uniform background cancels any charge. Its O are matched to the perfect film's by the least movement, which also names any vacant site, and a distance from the defect is from the nearest of that site and its H. r²SCAN and LAK are meta-GGAs, and HSE06 is a screened hybrid. A quadrupole coupling, as NMR sees it, is C_Q = eQV_zz/h, where V_zz is the largest principal value in size of the electric field gradient at the nucleus, with the atoms at rest and no spin. η is that tensor's asymmetry, from 0 to 1, and near 1 the sign of C_Q means little. Q is 2.85783 for ²H, −25.58 for ¹⁷O, 772 for ¹¹⁵In, 107 for ⁷¹Ga and 122 for ⁶⁷Zn, in mb (Pyykkö, Mol. Phys. 116, 1328, 2018), the last good to 8%. The cores are frozen, so their polarisation is left out. The atoms described are any H, any hydroxyl's O, the nearest metal to any H on metal and, where electrons are trapped, the nearby metal or pair of metals whose spheres gain most s electrons in r²SCAN. Beside an H, those must also match the metals that hold the electrons in our DFT code. If that leaves no O or no metal, the most changed one is added, which is that within 4 Å whose 1s level the defect moves most, up or down. In, Ga and Zn count as bonded to O within 2.65, 2.35 and 2.5 Å, and to H within 2.45, 2.2 and 2.25, and H to O within 1.3.", "film's_making": "The film is modelled by 8 cubic, periodic and stoichiometric cells of 168 atoms, with no surface and no hydrogen of their own. A learned potential cooled each from a melt, at 10 K/ps from 1,900 to 700 K, at no pressure. r²SCAN relaxed the cells to zero pressure, though a cube keeps a shear stress of about 1 GPa, and aged them: it put a vacancy (neutral, and +2) or a proton at each O, or a hydride beside each metal atom, relaxed, undid that and relaxed again, and kept any form that was over 0.04 eV lower with no O–O or metal–metal bond. A wider search can still find lower ones. A sputtered or ALD film isn't made so, and its structure may differ.", "known_errors": "Against PySCF's r²SCAN with all electrons in 11 small molecules, the gradients at In, Ga and Zn were on average 10 to 12% too small with the usual potentials, and 2 to 4% with semicore ones, which free the next s and p shells. With either they were about 4% too small at O, and 3% too large at H. In four cells of amorphous InGaZnO₄, semicore potentials raised In's by 10%, Ga's by 9% and Zn's by 4%. No value here is corrected for that. In five defects' cells with the usual potentials, a cutoff of 600 eV or four k-points moved an element's in r²SCAN by under 1% on average. No larger cell was tried, and no second code has repeated a film.", "lab_check": "Against seven measured couplings of Zn, Ga and O in crystalline oxides and hydroxides, r²SCAN's median miss was 20%, which misses our bar of 15%, LAK's 20% and HSE06's 18%. r²SCAN's were 20 to 26% too small at three Ga, 43% at the one Zn, and up to 17% too large at three O. With semicore potentials, which we tried afterwards, its median miss was 18%. We found none at In or H, or in a film.", "series": "Quadrupole couplings: oxygen vacancies in amorphous InGaZnO₄", "cell": {"name": "cell 3, site 99", "atoms_with_no_defect": "In24 Ga24 Zn24 O96", "side_Å": 12.92, "film's_density_g/cm³": 5.84}, "charge": "+2", "metals_about_the_vacant_site_in_the_perfect_film": "InZn2", "atoms_within_4_Å_of_the_defect_or_described_below,_by_their_numbers_in_this_cell,_xyz_in_Å": "the vacant site: 0.00 0.00 0.00; O 138: -0.50 1.21 -1.15; In 2: 1.24 1.87 0.14; Zn 65: 0.10 -0.06 2.35; O 85: 0.71 -1.70 1.51; Zn 53: -1.21 -0.36 -2.14; Ga 34: -1.89 1.94 -0.11; O 159: 1.83 0.88 1.87; Ga 36: 0.60 -2.75 0.00; O 76: -0.55 2.68 0.99; O 140: 2.02 -2.30 -1.08; O 97: -1.72 0.61 2.69; O 75: 0.07 -1.49 -2.94; O 82: -2.80 -1.20 -1.50; O 111: -1.14 -3.17 -0.50; Zn 57: 2.21 -0.91 -2.50; O 105: -3.35 0.94 0.31; O 74: 2.94 1.61 -1.01; Zn 54: 0.01 2.03 -3.03; In 10: 2.63 -1.35 2.23; Ga 38: -2.80 -2.51 -0.18; O 153: 1.52 0.71 -3.39; O 106: -3.10 -1.77 1.52; Ga 29: -3.38 0.09 1.95; Zn 69: -1.23 2.49 2.82", "about_this_form": ["A wider search in r²SCAN has since found a lower form at this site and charge."], "nuclei": [{"nucleus": "¹⁷O of atom 138", "is": "the most changed O within 4 Å", "neighbours_(and_how_many_O_each_metal_has)": "Ga at 1.88 Å (4 O), Zn at 1.99 Å (4 O), Zn at 2.11 Å (4 O), In at 2.26 Å (5 O)", "from_the_defect_Å": 1.75, "in_the_perfect_film": "Ga at 1.85 Å (4 O), Zn at 1.96 Å (4 O), Zn at 2.03 Å (4 O), In at 2.35 Å (6 O)", "moved_from_there_Å": 1.4, "in_the_perfect_film_in_r²SCAN": {"C_Q_MHz": -2.83, "η": 0.03}, "C_Q_MHz": {"r²SCAN": -2.59, "LAK": -2.47, "HSE06": -2.68}, "η": {"r²SCAN": 0.48, "LAK": 0.36, "HSE06": 0.57}}, {"nucleus": "⁶⁷Zn of atom 53", "is": "the most changed metal within 4 Å", "neighbours": "O at 1.89, 1.91, 1.99 and 2.14 Å; nearest metal Zn at 2.83 Å", "from_the_defect_Å": 2.48, "in_the_perfect_film": "O at 1.91, 1.93, 1.96 and 2.03 Å; nearest metal Ga at 2.92 Å", "moved_from_there_Å": 0.57, "in_the_perfect_film_in_r²SCAN": {"C_Q_MHz": 17.1, "η": 0.76}, "C_Q_MHz": {"r²SCAN": 28.2, "LAK": 28.8, "HSE06": 28.6}, "η": {"r²SCAN": 0.25, "LAK": 0.25, "HSE06": 0.27}}], "other_atoms_within_4_Å": {"columns": "the atom (and its neighbours), its distance from the defect in Å, C_Q in MHz in the perfect film in r²SCAN, the same here in r²SCAN, LAK and HSE06, and η here in r²SCAN", "rows": ["In 2 (5 O) 2.24 -162 207 205 219 0.95", "Zn 65 (4 O, was 5 O) 2.35 25.9 -16.5 -16.6 -17.2 0.78", "O 85 (InGaZn) 2.38 4.53 5.75 5.32 5.97 0.39", "Ga 34 (4 O) 2.71 14.7 25.1 25.2 26.0 0.35", "O 159 (In3Zn) 2.76 3.38 3.25 2.96 3.51 0.61", "Ga 36 (4 O) 2.82 18.3 16.9 16.9 17.5 0.62", "O 76 (In2GaZn) 2.91 1.93 -1.61 -1.52 -1.67 0.54", "O 140 (InGaZn) 3.24 5.02 4.89 4.54 5.11 0.66", "O 97 (InGaZn2) 3.25 -2.04 -1.65 -1.52 -1.77 0.81", "O 75 (InGaZn2) 3.30 3.48 -2.10 -1.99 -2.17 0.37", "O 82 (Ga2Zn) 3.39 5.86 6.14 5.79 6.32 0.44", "O 111 (InGa2) 3.40 5.51 5.49 5.09 5.69 0.68", "Zn 57 (5 O) 3.46 -25.8 24.7 25.4 25.0 0.88", "O 105 (Ga2Zn) 3.49 6.21 6.32 5.94 6.51 0.48", "O 74 (In4) 3.50 3.76 3.89 3.70 4.02 0.48", "Zn 54 (4 O) 3.64 -14.9 -28.3 -28.5 -29.7 0.26", "In 10 (5 O) 3.70 233 199 196 211 0.57", "Ga 38 (4 O) 3.77 10.5 -10.4 -10.3 -10.6 0.76", "O 153 (In2Zn2) 3.79 3.11 3.29 3.09 3.43 0.20", "O 106 (Ga3) 3.88 5.22 5.29 4.91 5.53 0.30", "Ga 29 (4 O) 3.90 10.7 10.3 10.3 10.8 0.91", "Zn 69 (4 O) 3.96 21.6 20.3 20.7 20.8 0.79"]}, "run_times": ["r²SCAN ground state, with core levels and field gradients, in VASP, 2 runs (167 to 168 atoms): 440 to 1,379 s each on 16 vCPUs (AMD EPYC, Intel Xeon).", "LAK ground state, with core levels and field gradients, in VASP (167 atoms): 2,495 s on 16 vCPUs (Intel Xeon).", "HSE06 ground state, with core levels and field gradients, in VASP (167 atoms): 4,459 s on 16 vCPUs (AMD EPYC)."]}